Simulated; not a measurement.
{"formula": "BaSb2O6", "space_group": "P-31m", "property": "quasiparticle band gap", "method": {"name": "G₀W₀ from r²SCAN, without phonons or spin–orbit coupling, but for the values that name the coupling", "program": "dft", "known_error": "In our tests on 25 oxides such as SnO₂, CaO and LaAlO₃, G₀W₀ from r²SCAN missed 12 measured band gaps by 0.4 eV on average, either way, and lay 0.3 above 13 edges of absorption."}, "notes": ["For the gap with spin–orbit coupling, each band edge is moved as the coupling moves it in r²SCAN.", "Excitons absorb light below this gap: by some tens of meV in a covalent semiconductor, by up to several tenths of an eV in an oxide, and by 1 to 4 eV where molecular ions or separate groups, such as NO₂⁻ or VO₄³⁻, hold them.", "The DFT code gives the quasiparticle levels, and our own scripts extrapolate them in plane waves and k-points and interpolate them onto a denser mesh of k-points.", "Coordinates of k are in the reciprocal axes of the conventional cell."], "caution": "The crystal's structure or ground state is in some doubt; see the notes after the results.", "values": {"band_gap_eV": 5.65, "gap_type": "indirect", "valence_top_at": "near k = (0.29, −0.14, 0.14)", "conduction_bottom_at": "Γ", "least_direct_gap_eV": 5.79, "least_direct_gap_at": "Γ", "numerical_error_eV": 0.07, "quasiparticle_weight_at_valence_top": 0.78, "quasiparticle_weight_at_conduction_bottom": 0.84, "gap_between_the_same_states_in_r²SCAN_eV": 3.79, "gap_between_the_same_states_with_bare_exchange_eV": 12.9, "band_gap_with_spin_orbit_eV": 5.66, "least_direct_gap_with_spin_orbit_eV": 5.77}, "structure": {"cell": {"a": 5.323, "c": 5.808}, "sites": [["Ba", "1a", 0, 0, 0], ["Sb", "2d", "1/3", "2/3", 0.5], ["O", "6k", 0.3851, 0, 0.6928]], "relaxed_in": "r²SCAN", "starting_structure": "a measured one from the Crystallography Open Database"}, "ground_state": {"method": "r²SCAN", "program": "dft", "energy_above_hull_meV_per_atom": 0, "band_gap_eV": 3.79, "band_gap_with_spin_orbit_eV": 3.79, "magnetic_order": "none"}, "notes_on_the_results": {"notes": ["On 48 k-points, with the screening and the empty bands cut off at 100 eV, G₀W₀'s gap is an unconverged 5.41 eV. Extrapolating the mesh, from 27 and 48 points, changes that by −0.03 eV. Extrapolating the basis, by runs with harder PAW files and cutoffs of up to 260 eV on a coarser mesh, and by a remainder that is fitted to higher cutoffs in small cells, changes it by +0.27 eV. An edge lies between the mesh's points, where the correction is interpolated. The numerical error is about ±0.07 eV, mostly from the basis.", "Spin–orbit coupling changes r²SCAN's gap by under 0.02 eV.", "The remaining notes are on the crystal's structure and ground state.", "Learned potentials relaxed some other structures of this formula and put them higher, and DFT didn't calculate them, so one may still be lower."]}, "run_times": {"this_property": ["G₀W₀@r²SCAN quasiparticle energies with their ground state, 6 runs (9 atoms): from 4 s (3 k-points, 362 bands, 100 eV screening cutoff) to 17 s (3 k-points, 1,401 bands, 260 eV screening cutoff) on 4 vCPUs, summing to 67 s.", "r²SCAN single point with band energies, 2 runs (9 atoms, 81 k-points): 6 s (bands at 10 k-points) and 7 s (bands at 2 k-points) on 4 vCPUs (Intel Xeon).", "r²SCAN+SOC single point with band energies (9 atoms, 81 k-points, with a search for the band edges over many further k-points): 38 s on 4 vCPUs (Intel Xeon Platinum 8175M).", "Together these used 7.9 vCPU-minutes."]}}